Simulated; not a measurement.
{"formula": "RbZn3F9", "space_group": "P6/mmm", "property": "Bader charges", "method": {"name": "r²SCAN, with Bader's analysis of the density", "program": "our DFT code", "known_error": "In our tests on over 100 crystals, our DFT code's and VASP's mean charges of an element differed by 0.01 e in the median, and by about 0.3 e at most, in perchlorates, where our DFT code's match a calculation with all the electrons."}, "notes": ["A Bader charge is not an oxidation state: in a salt it's usually smaller, and in an alloy it also counts how the atoms share the space.", "Our own script averages the atoms' charges, and gives any maximum of the density on a bond between two like atoms of a non-metal or metalloid to those atoms.", "Electrons between the atoms, as in an electride, count as an atom's unless the density has a maximum there."], "caution": "The crystal's structure or ground state is in some doubt; see the notes after the results.", "structure": {"cell": {"a": 7.358, "c": 3.843}, "sites": [["Rb", "1a", 0, 0, 0], ["Zn", "3g", 0.5, 0, 0.5], ["F", "3f", 0.5, 0, 0], ["F", "6m", 0.2019, 0.4038, 0.5]], "relaxed_in": "r²SCAN", "starting_structure": "a calculated one from the Alexandria database"}, "values": {"mean_charges_e": {"Rb": 0.94, "Zn": 1.71, "F": -0.68}, "mean_basin_volumes_Å3": {"Rb": 27.8, "Zn": 7.4, "F": 14.4}}, "ground_state": {"method": "r²SCAN", "program": "our DFT code", "energy_above_hull_meV_per_atom": 19, "magnetic_order": "none"}, "notes_on_the_results": {"notes": ["The remaining notes are on the crystal's structure and ground state.", "By the formula's charges, its anions' p bands have holes, which r²SCAN tends to spread too far. A real crystal would probably trap those, on single anions or between two, and so have a gap."]}, "run_times": {"this_property": ["Our DFT code, r²SCAN single point with Bader charges (13 atoms, 637 k-points): 27 s on 4 vCPUs (Intel Xeon)."]}}